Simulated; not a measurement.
{"formula": "Mo3S4", "space_group": "R-3", "property": "dilute substitutional solute", "of": {"solute": "Si"}, "method": {"name": "r²SCAN supercell, relaxed in a fixed cell and corrected for its strain", "program": "dft", "known_error": "In pure non-magnetic metals, plain r²SCAN missed 22 measured heats of solution by 0.13 eV on average and up to 0.5, 32 changes of volume by 0.6 Å³ and up to 3.8, with transition metals' the worst, and 18 bindings with a vacancy by 0.07 eV and up to 0.2, and all three heats at saturation were 0.3 to 0.7 eV too high; no compound was checked."}, "notes": ["One atom of Si took the place of one of S or Mo in a supercell of 56 atoms that repeats every 11.0 Å, and the atoms were relaxed in the fixed cell. Each of three unlike sites was calculated.", "An element's sites are numbered in the order in which the structure lists them."], "structure": {"cell": {"a": 9.243, "c": 10.955}, "sites": [["Mo", "18f", 0.0137, 0.1743, 0.3896], ["S", "6c", 0, 0, 0.2206], ["S", "18f", 0.019, 0.3785, 0.2476]], "relaxed_in": "r²SCAN", "starting_structure": "a measured one from the Crystallography Open Database"}, "values": {"replaces": "S", "site": ["S", "18f", 0.019, 0.3785, 0.2476], "heat_of_solution_from_its_element_eV": 0.92, "chemical_potential_of_the_replaced_atom_for_that_heat_from_its_element_eV": -1.47, "heat_of_solution_at_saturation_eV": 2.24, "change_of_volume_Å3_per_solute_atom": 2.2}, "ground_state": {"method": "r²SCAN", "program": "dft", "energy_above_hull_meV_per_atom": 51, "magnetic_order": "none"}, "notes_on_the_results": {"notes": ["Its heat of solution on S2 is 0.92 eV, counted from Si (space group Fd-3m). By these energies the host lies above a mixture of other phases, and so can't grow in equilibrium. The conditions that those would set stand in for its growth, with a chemical potential, counted from the element at 0 K, of −1.47 eV for S. The heat would be 1.53 eV on S1 and 2.14 eV on Mo. At saturation the heat on S2 is 2.24 eV, with chemical potentials, counted from the elements at 0 K, of −1.32 eV for Si and −1.47 eV for S, in equilibrium with elemental Mo, solid MoS₂ from the Materials Project and solid Mo₃Si from the Materials Project. The higher the heat at saturation, the less dissolves. The host lies 51 meV per atom above its competing phases of other formulas, and is taken as level with them for the chemical potentials, which is a convention: setting them by the host and some of those phases could move a heat by many times that much.", "With the Si on S2, relaxing moves the nearest atoms: 4 Mo by 0.03 Å outwards on average. The Si ends 0.43 Å off the site, and as nearest neighbours has 4 Mo at 2.37 to 2.83 Å. By the cell's stress and the host's bulk modulus, each atom of Si would swell the crystal by 2.2 Å³, or 12% of a mean atom's volume. This state has no moments, and no run started with one on the solute.", "On S1 the Si would change the volume by +3.1 Å³, ends 0.82 Å off the site, and has 1 S at 2.33 Å and 2 Mo at 2.42 Å. On Mo it would change the volume by +2.0 Å³, and has 5 S at 2.17 to 2.56 Å and 5 Mo at 2.69 to 3.29 Å.", "No site between the atoms was calculated. Each cell was relaxed again after the Si had been pushed 0.3 Å off its place, so that no symmetry could hold it. That lowered the cell's energy by 0.33 eV for the lone Si on S1, and the results above are for that form. A lower form may still have been missed. Zero-point motion and the entropy of vibrations are left out."]}, "run_times": {"this_property": ["Choice of a supercell: 3 s on 16 vCPUs (AMD EPYC).", "r²SCAN single point, 11 runs: from 13 s (14 atoms, 640 k-points) to 14 min (56 atoms, 160 k-points, spin-polarised) on 16 vCPUs (AMD EPYC), summing to 32 min.", "r²SCAN relaxation in a fixed cell, 11 runs (56 atoms, 3×3×3 k-mesh): from 52 s (10 steps) to 7.8 min (spin-polarised, 11 steps) on 16 vCPUs, summing to 22 min.", "Together these used 14 vCPU-hours.", "Its runs, timed or not, include those on the perfect crystal, but not any shared ones behind its elements' energies and its competing phases."]}}